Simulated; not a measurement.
{"formula": "RhPd6Ag", "space_group": "C2/m", "property": "Bader charges", "method": {"name": "r²SCAN, with Bader's analysis of the density", "program": "our DFT code", "known_error": "In our tests on over 100 crystals, our DFT code's and VASP's mean charges of an element differed by 0.01 e in the median, and by about 0.3 e at most, in perchlorates, where our DFT code's match a calculation with all the electrons."}, "notes": ["A Bader charge is not an oxidation state: in a salt it's usually smaller, and in an alloy it also counts how the atoms share the space.", "Our own script averages the atoms' charges, and gives any maximum of the density on a bond between two like atoms of a non-metal or metalloid to those atoms.", "Electrons between the atoms, as in an electride, count as an atom's unless the density has a maximum there.", "The remaining notes are on the crystal's structure and ground state.", "r²SCAN can give a metal moments that are too large, or that the real one lacks, and can choose the wrong order."], "caution": "The crystal's structure or ground state is in some doubt; see the notes after the results.", "values": {"mean_charges_e": {"Rh": 0.16, "Pd": -0.05, "Ag": 0.14}, "mean_basin_volumes_Å3": {"Rh": 14.8, "Pd": 15.2, "Ag": 14.9}}, "structure": {"cell": {"a": 8.79, "b": 3.918, "c": 7.848, "beta": 116.43}, "sites": [["Rh", "2a", 0, 0, 0], ["Pd", "4i", 0.2489, 0, 0.3717], ["Pd", "4i", 0.2504, 0, 0.8785], ["Pd", "4i", 0.4979, 0, 0.7559], ["Ag", "2c", 0, 0, 0.5]], "relaxed_in": "r²SCAN", "starting_structure": "a calculated one from the Alexandria database"}, "ground_state": {"method": "r²SCAN", "program": "our DFT code", "energy_above_hull_meV_per_atom": 44, "magnetic_order": "ferromagnetic"}, "notes_on_the_results": {"notes": ["The remaining notes are on the crystal's structure and ground state.", "The ground state leaves out spin–orbit coupling, which is strong on Rh, and can change or remove the moments, and with them the order and any gap."]}, "run_times": {"this_property": ["Our DFT code, r²SCAN single point with Bader charges (8 atoms, 800 k-points, spin-polarised): 64 s on 16 vCPUs (Intel Xeon)."]}}